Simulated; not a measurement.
{"formula": "YPdZn", "space_group": "Cmcm", "property": "orbital make-up of the electronic states", "method": {"name": "r²SCAN, with Löwdin's projections of the states", "program": "our DFT code", "known_error": "In our tests on 61 crystals, our DFT code and VASP agreed within 0.05 eV on a centre and 1 point on a share nine times in ten, but another choice of orbitals often changes a share by 10 to 60% of itself, and typically moves a centre by 0.1 eV, or by 0.3 for an early metal's d and 0.7 for a metal's p."}, "notes": ["Our DFT code projects the states on free atoms' orbitals, made orthogonal by Löwdin's method, and our own script averages over energy, so counts and shares are approximate.", "A shell's centre is the mean energy of the middle 80% of its filled states, over all its element's atoms, and its marks are the means around their 10% and 90% points. Its count includes its share of the bonds, so a formally empty shell has one too.", "In our tests against measurement (in arXiv:1505.05245 and arXiv:2007.11150), r²SCAN put the d states of Zn and Cd 1.6 to 3.2 eV too high.", "Energies are from the Fermi level, and states are counted down to −12 eV, or −17 for Y 4d and Zn 3d. A shell may have gaps between its marks, so its centre is a mean and needn't be a level. Weight in a distant band can pull a mark far out, and the centre too.", "Densities of states are of both spins, and are converged to about 5%, except beside narrow peaks and in dips. Those at the Fermi level are averaged over about 0.1 eV, so beside a steep edge they take in its tail.", "The rest of the states lies in shells that aren't named, such as most elements' outer s, or in no orbital, as between the atoms. Most metals' empty p shells aren't projected on, so their neighbours' counts and shares take in part of that weight.", "The d shell of Y is wide enough to take in part of the neighbours' states, so its weight in the filled states and at the Fermi level can be too high."], "caution": "The crystal's structure or ground state is in some doubt; see the notes after the results.", "structure": {"cell": {"a": 4.334, "b": 9.831, "c": 5.464}, "sites": [["Y", "4c", 0, 0.294, 0.25], ["Pd", "4c", 0, 0.5875, 0.25], ["Zn", "4a", 0, 0, 0]], "relaxed_in": "r²SCAN", "starting_structure": "a guess, made by putting other elements into another crystal's structure, and relaxing or resizing it with learned potentials"}, "values": {"filled_shells": {"Y 4d": {"electrons_per_atom": 2.2, "centre_eV": -2.17, "lower_mark_eV": -5.2, "upper_mark_eV": -0.2}, "Pd 4d": {"electrons_per_atom": 9.4, "centre_eV": -3.49, "lower_mark_eV": -4.5, "upper_mark_eV": -2.6}, "Zn 3d": {"electrons_per_atom": 10.0, "centre_eV": -7.36, "lower_mark_eV": -7.6, "upper_mark_eV": -7.1}}, "states_at_the_fermi_level_per_eV_per_atom": 0.5, "mean_states_per_eV_per_atom_in_ranges_from_the_fermi_level": {"−1.5 to 0 eV": 0.46, "−0.3 to 0 eV": 0.54, "0 to 0.3 eV": 0.52, "0 to 1.5 eV": 0.61}, "shares_at_the_fermi_level_percent": {"Y 4d": 54, "Pd 4d": 8, "Zn 3d": 1, "the rest": 38}, "states_at_the_fermi_level_per_eV_per_atom_of_its_element": {"Y 4d": 0.81, "Pd 4d": 0.12, "Zn 3d": 0.008}}, "ground_state": {"method": "r²SCAN", "program": "our DFT code", "energy_above_hull_meV_per_atom": 20, "magnetic_order": "none"}, "notes_on_the_results": {"notes": ["Within 1.5 eV of the Fermi level the density of states, per eV and atom and averaged over about 0.1 eV, is highest (0.82) at +0.70 eV. Within 1.5 eV of the Fermi level it is lowest (0.33) at the lower end of that range.", "The remaining notes are on the crystal's structure and ground state.", "The crystal lies 20 meV per atom above another structure of this formula, one from the Materials Project in space group Pnma."]}, "run_times": {"this_property": ["Our DFT code, r²SCAN single point with density of states (6 atoms, 567 k-points, 3,468-point k-mesh for the density of states): 24 s on 16 vCPUs (Intel Xeon)."]}}